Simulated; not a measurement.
{"formula": "LaSn2Ge", "space_group": "P4/mmm", "property": "Mössbauer parameters", "of": {"nucleus": "119Sn"}, "method": {"name": "r²SCAN", "program": "dft", "known_error": "In our tests its isomer shifts missed 27 measured ones by 0.12 mm/s on average, and its splittings were typically a quarter off, and too large for tin(II)."}, "notes": ["The parameters are for atoms at rest. Velocities are for the γ ray of 23.87 keV. The splitting has the sign of eQVzz, for the excited level's tabulated quadrupole moment Q of −132 mb (Stone, IAEA, INDC(NDS)-0833, 2021).", "The isomer shift is against CaSnO₃ or SnO₂, from the density at the nucleus by a straight line that is fitted to the measured shifts of 27 sites. How well it ranks similar crystals hasn't been tested.", "Spin–orbit coupling is left out, which can move the gradients at and beside Sn. In our tests it moved some heavy elements' by next to nothing, and Bi's in Bi₂Se₃ by over half.", "The remaining notes are on the crystal's structure and ground state.", "r²SCAN puts grey tin, the reference for Sn, about 0.1 eV per atom too far below white tin, the metal (against the real difference in Mehl et al., arXiv:2010.07168). So a metal's formation energy can be about 0.1 eV too high for each Sn atom, as our fit to measured intermetallics also finds, with a wide scatter. That changes its energy above the hull only where elemental Sn is a competing phase."], "structure": {"cell": {"a": 4.582, "c": 4.904}, "sites": [["La", "1a", 0, 0, 0], ["Sn", "2e", 0, 0.5, 0.5], ["Ge", "1c", 0.5, 0.5, 0]], "relaxed_in": "r²SCAN", "starting_structure": "a calculated one from the Alexandria database"}, "values": {"sites": {"Sn": {"isomer_shift_mm_per_s": 2.45, "quadrupole_splitting_mm_per_s": -1.34, "Vzz_1e21_V_per_m2": 16.2, "asymmetry": 0.03, "Vzz_axis": "at right angles to c"}}}, "ground_state": {"method": "r²SCAN", "program": "dft", "energy_above_hull_meV_per_atom": 80, "magnetic_order": "none"}, "notes_on_the_results": {"notes": ["By Löwdin's projections, Sn's valence shell holds 1.49 s and 2.45 p electrons, of which the p orbital along the axis of Vzz holds 0.71 electrons, and the two across it 0.87 each on average. These counts move charge from anions to cations, so they compare only between sites with like neighbours, and to about 0.03 electron. In our tests an imbalance of under 0.2 electron followed the gradient poorly. In a few test crystals an s electron was worth about +3.6 mm/s of shift, and a p electron −0.4."]}, "run_times": {"this_property": ["r²SCAN single point with electric field gradients (4 atoms, 9,248 k-points): 19 s on 16 vCPUs (AMD EPYC).", "r²SCAN single point with electric field gradients (4 atoms, 3,718 k-points): 29 s on 4 vCPUs (AMD EPYC).", "r²SCAN single point (4 atoms, 2,000 k-points): 24 s on 4 vCPUs (AMD EPYC).", "Together these used 8.6 vCPU-minutes."]}}